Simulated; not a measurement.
{"formula": "Ti7TaC8", "space_group": "Fm-3m", "property": "dilute substitutional solute", "of": {"solute": "O", "on_the_site_of": "C"}, "method": {"name": "r²SCAN supercell, relaxed in a fixed cell and corrected for its strain", "program": "dft", "known_error": "In pure non-magnetic metals, plain r²SCAN missed 22 measured heats of solution by 0.13 eV on average and up to 0.5, 32 changes of volume by 0.6 Å³ and up to 3.8, with transition metals' the worst, and 18 bindings with a vacancy by 0.07 eV and up to 0.2, and all three heats at saturation were 0.3 to 0.7 eV too high; no compound was checked."}, "notes": ["One atom of O took the place of one of C in a supercell of 96 atoms that repeats every 10.6 Å, and the atoms were relaxed in the fixed cell. Each of two unlike sites was calculated.", "No site between the atoms was calculated. Each relaxation kept its starting symmetry, so a lower form with less would have been missed. Zero-point motion and the entropy of vibrations are left out.", "Only the kinds of vacancy beside the solute were calculated, and the host's commonest may be another.", "An element's sites are numbered in the order in which the structure lists them.", "The values leave out spin–orbit coupling."], "values": {"replaces": "C", "site": ["C", "8c", 0.25, 0.25, 0.25], "heat_of_solution_from_its_element_eV": -5.36, "chemical_potential_of_the_replaced_atom_for_that_heat_from_its_element_eV": -1.02, "heat_of_solution_at_saturation_eV": -0.07, "change_of_volume_Å3_per_solute_atom": -0.4, "strongest_binding_with_a_neighbouring_vacancy_that_is_not_rare_at_that_chemical_potential_eV": 0.01, "that_vacancy_is_of": "C"}, "structure": {"cell": {"a": 8.693}, "sites": [["Ti", "4a", 0, 0, 0], ["Ti", "24d", 0, 0.25, 0.25], ["Ta", "4b", 0.5, 0.5, 0.5], ["C", "8c", 0.25, 0.25, 0.25], ["C", "24e", 0.2489, 0, 0]], "relaxed_in": "r²SCAN", "starting_structure": "an ordered model of a disordered alloy, made by putting other elements into a structure from the Materials Project or the Crystallography Open Database and relaxing it with the learned potential PET-OMat"}, "ground_state": {"method": "r²SCAN", "program": "dft", "energy_above_hull_meV_per_atom": 0, "magnetic_order": "none"}, "notes_on_the_results": {"notes": ["Its heat of solution on C1 is −5.36 eV, counted from O₂ molecules, so dissolving it gives off heat. That is for the growth of the host that favours the solute most, with a chemical potential, counted from the element at 0 K, of −1.02 eV for C, in equilibrium with solid Ti₅TaC₆ from Alexandria and solid Ti₆C₅ from Alexandria. It would be −5.02 eV on C2. At saturation the heat on C1 is −0.07 eV, with chemical potentials, counted from the elements at 0 K, of −4.27 eV for O and 0.00 eV for C, in equilibrium with solid Ti₅TaC₆ from Alexandria and solid Ti₆C₅O (structure by analogy). That heat depends on how stable solid Ti₅TaC₆ and solid Ti₆C₅O really are, for which only a predicted structure was used. With little or no cost even then, it may dissolve far beyond the dilute limit, or form a compound that isn't listed. The other elements' sites weren't calculated, and may be cheaper.", "Relaxing moves the nearest atoms: 6 Ti by 0.06 Å outwards on average. By the cell's stress and the host's bulk modulus, each atom of O would shrink the crystal by 0.4 Å³, or 4% of a mean atom's volume. No moment was put on the solute.", "Its binding energy with a vacancy of C2 at 3.07 Å is 0.01 eV, which is too little to tell from none. There the O, which is on C1, moves 0.03 Å towards the empty site. With other neighbours it is 1.47 eV for Ti2 at 2.17 Å. Each is counted from the solute and the vacancy in cells of their own, with every cell corrected for its strain. A lone vacancy takes −0.25 eV on C2 and 7.48 eV on Ti2, in the growth for which the heat of solution is given. A kind that takes over 0.3 eV more than the cheapest is rare, and its binding doesn't count."]}, "run_times": {"this_property": ["Choice of a supercell: 1 s on 16 vCPUs (AMD EPYC).", "r²SCAN single point (16 atoms, 960 k-points): 2.0 min on 4 vCPUs (AMD EPYC 9R45).", "r²SCAN single point, 14 runs: from 51 s (16 atoms, 960 k-points) to 8.3 min (95 atoms, 160 k-points) on 16 vCPUs (AMD EPYC), summing to 54 min.", "r²SCAN relaxation in a fixed cell, 12 runs (3×3×3 k-mesh): from 44 s (96 atoms, 4 steps) to 2.6 min (95 atoms, 5 steps) on 16 vCPUs (AMD EPYC), summing to 21 min.", "Together these used 20 vCPU-hours.", "Its runs, timed or not, include those on the perfect crystal, but not any shared ones behind its elements' energies and its competing phases."]}}